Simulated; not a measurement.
{"formula": "Ba2CrO4", "space_group": "Pnma", "property": "relaxed structure and formation energy", "method": {"name": "r²SCAN+U (U = 1 eV on Cr)", "program": "dft", "known_error": "On oxides and halides with a U in our tests, it missed measured formation enthalpies by 0.03 eV per atom and volumes by 1% on average."}, "notes": ["The hull is built from a list of measured and predicted phases of these elements, in the same method. Most of those were relaxed by a learned potential and then loosely by DFT, which in a few left the potential's cell as it was.", "The energies of the metals with a U, and of O₂, F₂ and Cl₂, each have a shift that is fitted to measured formation enthalpies.", "A label such as Ba1 counts that element's sites, in the structure's order.", "The formation energy is relative to bcc Ba, Cr's fitted energy and O₂'s fitted energy.", "In our tests on oxides, the gap in r²SCAN with a U missed measured ones by 0.5 eV on average, and was about as often too wide as too narrow.", "r²SCAN+U can choose the wrong magnetic order, or give one to a crystal that really has none."], "caution": "Some of these results are doubtful; see the notes after them.", "values": {"formation_energy_eV_per_atom": -2.773, "energy_above_hull_meV_per_atom": 0, "band_gap_eV": 1.83, "gap_is_direct": true, "least_direct_gap_eV": 1.83, "density_g_per_cm3": 5.47, "volume_Å3_per_atom": 16.94, "magnetic_order": "ferrimagnetic", "kind_of_order_is_decided_in_this_method": false, "net_moment_μB_per_formula_unit": 1.0, "dimensions_of_bonding": 3, "is_polar": false, "nearest_neighbours_Å": {"Cr–O": 1.75, "Ba–O": 2.59}, "neighbours": {"Ba1": "9 O at 2.69 to 3.19 Å", "Ba2": "10 O (8 at 2.59 to 3.09 and 2 at 3.48 Å) and 1 Cr at 3.30 Å [1 more O at 3.84 Å]", "Cr": "4 O (1 at 1.75, 2 at 1.76 and 1 at 1.79 Å) [CrO₄ tetrahedron, angles 103 to 114°]", "O1": "1 Cr at 1.75 Å and 4 Ba (1 at 2.59, 1 at 2.91 and 2 at 3.19 Å)", "O2": "1 Cr at 1.79 Å and 5 Ba at 2.72 to 3.05 Å", "O3": "1 Cr at 1.76 Å and 5 Ba (4 at 2.69 to 3.09 and 1 at 3.48 Å)"}, "shortest_distances_of_other_pairs_Å": {"Ba–Ba": 3.87}, "lowest_mixture_of_other_formulas": [{"formula": "Ba3CrO5", "space_group": "I4/mcm", "share_of_atoms": 0.593, "formation_energy_eV_per_atom": -2.796, "structure_is_from": "the Materials Project"}, {"formula": "Ba5Cr5O14", "space_group": "P-3m1", "share_of_atoms": 0.264, "formation_energy_eV_per_atom": -2.68, "structure_is_from": "the Materials Project"}, {"formula": "Ba3Cr2O8", "space_group": "C2", "share_of_atoms": 0.143, "formation_energy_eV_per_atom": -2.686, "structure_is_from": "the Materials Project"}], "energy_above_that_mixture_meV_per_atom": -24}, "measured": ["The calculation began from the structure of COD 2002206 (Mattausch and Müller-Buschbaum, Zeitschrift für anorganische und allgemeine Chemie, 1974, doi:10.1002/zaac.19744070202).", "Measured on Ba2CrO4 (Pna21): volume 16.76 Å³/atom (diffraction)."], "structure": {"cell": {"a": 7.638, "b": 5.9, "c": 10.525}, "sites": [["Ba", "4c", 0.0058, 0.25, 0.1961], ["Ba", "4c", 0.3493, 0.25, 0.9261], ["Cr", "4c", 0.2816, 0.25, 0.5783], ["O", "4c", 0.0106, 0.25, 0.9197], ["O", "4c", 0.1887, 0.25, 0.4217], ["O", "8d", 0.1916, 0.0046, 0.648]], "relaxed_in": "r²SCAN+U (U = 1 eV on Cr)", "before_relaxation": {"source": "a measured one from the Crystallography Open Database", "space_group": "Pna2_1", "cell": {"a": 7.67, "b": 10.39, "c": 5.89}, "sites": [["Ba", "4a", 0.0047, 0.1893, 0], ["Ba", "4a", 0.1481, 0.4162, 0.4932], ["Cr", "4a", 0.223, 0.08, 0.5012], ["O", "4a", 0.023, 0.923, 0.0532], ["O", "4a", 0.165, 0.426, 0.0082], ["O", "4a", 0.175, 0.657, 0.7502], ["O", "4a", 0.195, 0.65, 0.2382]]}}, "notes_on_the_results": {"notes": ["DFT reaches this structure both by itself and after a learned potential has taken the relaxation's first steps. No distortion of lower symmetry was looked for, except any that an order of spins or orbitals brings, so the crystal may be unstable against one.", "The lowest orders that were compared lie within 1 meV per magnetic atom of each other, so in this method the crystal would order only below about 10 K, if at all, unless other pairs of spins couple more strongly.", "The crystal's relaxation began in space group Pna2_1 with 28 atoms in the primitive cell, and ended within 0.03 Å of the higher symmetry of space group Pnma.", "Another structure of this formula, one built by analogy with a form of Ba₂VO₄, in space group P2_1/c, lies 1 meV per atom below the crystal, which counts as a tie, and has nearly the same volume.", "The relaxed crystal is itself among the listed phases, one from the Materials Project, and the Materials Project or the COD lists a sample in that entry's space group, which needn't be the relaxed crystal's.", "The magnetic order is undecided, since the lowest states are too close to rank with confidence.", "The gap depends on the order: in r²SCAN+U and on the same k-points, another state, with opposed spins and no net moment, has a gap that is 0.07 eV wider.", "Occupations of the d shells' natural orbitals, out of 1 for each spin, with U = 1 eV on Cr: Cr, majority 0.97 × 2, 0.38, 0.37, 0.36 and minority 0.31 × 2, 0.30, 0.20 × 2.", "The electrons with a U may settle in several states, and this is the lowest that a search found in this cell.", "The band gap is direct, at Γ. Both edges of the gap belong to the majority spin. The valence bands are as high at a point near k = (0.25, 0, 0), to within 0.01 eV. Here k is in the reciprocal axes of the conventional cell."]}, "run_times": {"relaxation_and_ground_state": ["The learned potential PET-OMat, first guess at the structure, which DFT may not use (28 atoms): 8 s on 4 vCPUs (AMD EPYC).", "r²SCAN+U single point, 7 runs (28 atoms, 24 k-points): from 34 s (light settings) to 4.4 min (spin-polarised) on 4 vCPUs, summing to 14 min.", "r²SCAN+U single point, 12 runs (spin-polarised, light settings): from 16 s (28 atoms, 24 k-points) to 57 s (56 atoms, 16 k-points) on 16 vCPUs (AMD EPYC), summing to 6.3 min.", "r²SCAN+U search for the lowest filling of the orbitals, 3 runs (28 atoms, spin-polarised, light settings): from 34 s (6 k-points) to 70 s (8 k-points) on 4 vCPUs, summing to 2.9 min.", "r²SCAN+U relaxation, 7 runs (spin-polarised): from 90 s (28 atoms, 80 k-points, 2 steps) to 9.9 min (56 atoms, 12 k-points, 10 steps) on 16 vCPUs (AMD EPYC), summing to 27 min.", "r²SCAN+U single point with band energies, 2 runs (28 atoms, 80 k-points, spin-polarised): 2.5 min (bands at 22 k-points) and 3.6 min (bands at 80 k-points) on 16 vCPUs (AMD EPYC).", "Together these used 12 vCPU-hours."]}}